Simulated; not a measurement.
{"step": "Si• + H₂O → Si–OH + H", "site": "a dangling bond on Si, backed by three O", "place": "4.3 Å into the amorphous SiO₂ from interface 2, strained Si₀.₇₅Ge₀.₂₅(110) under SiO₂", "stack": "SiO₂ on strained Si₀.₇₅Ge₀.₂₅(110)", "series": ["a molecule that passivates one dangling bond and frees an H atom (at H127, a dangling bond on Si, backed by three O) in a stack of SiO₂ on strained Si₀.₇₅Ge₀.₂₅(110), by the molecule", "the step X• + H₂O → X–OH + H (X is the site's own atom), at the dangling bonds in a stack of SiO₂ on strained Si₀.₇₅Ge₀.₂₅(110)", "X• + H₂O → X–OH + H (X is the site's own atom), at the dangling bond that H127 leaves in a stack of SiO₂ on Si(110), and in stacks of the same bonding, by the channel's share of Ge"], "model": "The clean cell has 231 atoms and is 10.9 × 11.5 Å in the plane. It repeats 19 Å of Si₀.₇₅Ge₀.₂₅ and 12 Å of amorphous SiO₂, with no vacuum. In the plane the Si₀.₇₅Ge₀.₂₅ has r²SCAN's lattice constant of Si (a = 5.444 Å). The alloy has its share of Ge in each plane, at random, but its atoms that bond to the film's anions are all Si, and so are those that bear H. Its band edges are those of a 16-atom cell, which in r²SCAN lay within 0.06 eV (about 10% of the gap) of the mean of six random 64-atom ones. The film is one small, fully bonded network of about 2.3 g/cm³, which stands in for the glass. The channel's atoms with one, two and three bonds to O number 10, 1 and 0 at interface 1, and 10, 0 and 0 at interface 2. The cell has the bonds of a model of SiO₂ on Si(110). That is one of 48 networks that were annealed by switching bonds under a model of springs, with six H atoms on chosen sorts of site. The learned potential PET-MAD relaxed the lowest, and r²SCAN chose among eight for a low energy, a clean gap, a small field in the channel and a usual density. The cell was aged until 47 anneals and pushes with PET-MAD proposed nothing that r²SCAN put 0.01 eV lower. r²SCAN then relaxed its atoms and its period. A real interface has many local structures, and this is only one.", "method": "Plane-wave PAW DFT in our DFT code, with waves that fade out about a cutoff of 510 eV and end at 561, the one k-point (¼, ¼, ¼) and 0.01 eV of Gaussian smearing. A model of springs sketched routes for this step, with its possible partners and the sides from which they meet. A learned potential followed those, and proposed 4 routes. The meta-GGA r²SCAN took a single point at each one's top, and relaxed the ends of the lowest 3, with all atoms free in a fixed lattice. It ran a climbing-image nudged elastic band of five inner images on 3 of them, and the one with about the lowest top is given, with a preference for the named bonds and for low ends. The screened hybrid HSE06 then relaxed that route's ends and band again. The values in the double range-separated hybrid HISS and the long-range corrected hybrid LC-ωPBE are single points on HSE06's structures. The values in r²SCAN+rVV10 and the GGA RPBE are single points on r²SCAN's structures. The periodic images of each stage's fitted dipole are removed by this study's own model of layered dielectrics. Every functional's start, top and end were solved with a search for lower electronic states. This is one step at one site of one model, and another mechanism can be lower. The energies have no vibrations, tunnelling or temperature.", "known_errors": "Against 10 measured activation energies of H₂'s reaction with dangling bonds and of the H's loss, with zero-point terms, HSE06 was 0.35 eV off on average (16% of their size). That missed our marks, but beat predicting no change between like cases. The others' mean misses were: HISS 0.36 eV (17%), r²SCAN 0.39 eV (18%). At the Si and Ge of a channel, its barriers counted from H₂ in the gas were on average 0.33 eV too low (21%), and its energies to free an H atom 0.48 eV too high (18%). Some of the measured barriers count from H₂ dissolved in the oxide, which could move that first error by 0.1 eV (6%) either way. Those are all in Si, SiGe, SiC or SiO₂, and no other material's, passivant's or step's energy was checked. In 162 cases drawn at random, a wider search from another seed found a top over 0.1 eV lower in r²SCAN for 11, by up to 1.05 eV (65% of its barrier). In 124 cases, VASP's r²SCAN barrier on the same structures differed by 0.01 eV on average (0.9%). A site alone was relaxed once from the clean stack's structure, with no search for lower forms. ", "notes": ["In HSE06 and r²SCAN the program warned that an end may lie above its minimum, which would make the barrier from it too low.", "An H lies between its bonds at only one of HSE06's and r²SCAN's tops. So r²SCAN's zero-point terms may not suit the hybrids' barriers, and neither the hybrids' rates nor an isotope ratio is given."], "conventions": "The reaction energy is the end's less the start's. Each is this route's own local minimum, with the reactants or the products side by side, and their lowest form can lie well under it. Atoms keep their numbers in the clean stack, but for added ones and the site's own H, which follow those, and z runs across the layers. Each near atom is given in one periodic image, so a bond may cross the cell's edge. An IAO charge is an atom's charge in our DFT code's intrinsic atomic orbitals.", "bonds_in_HSE06": {"broken": ["O232–H234"], "formed": ["Si126–O232"]}, "barrier_eV": {"HSE06": 0.23, "HISS": 0.32, "LC-ωPBE": 0.42, "r²SCAN": 0.14, "r²SCAN+rVV10": 0.13, "RPBE": 0.04}, "reverse_barrier_eV": {"HSE06": 0.83, "HISS": 1.04, "LC-ωPBE": 1.11, "r²SCAN": 0.76, "r²SCAN+rVV10": 0.75, "RPBE": 0.47}, "reaction_energy_eV": {"HSE06": -0.6, "HISS": -0.73, "LC-ωPBE": -0.69, "r²SCAN": -0.62, "r²SCAN+rVV10": -0.62, "RPBE": -0.43}, "eV over the neutral dangling bond alone and H₂O in the gas": {"start": {"HSE06": 0.1, "HISS": 0.04, "LC-ωPBE": 0.09, "r²SCAN": -0.13, "r²SCAN+rVV10": -0.33, "RPBE": 0.58}, "top": {"HSE06": 0.33, "HISS": 0.36, "LC-ωPBE": 0.51, "r²SCAN": 0.02, "r²SCAN+rVV10": -0.2, "RPBE": 0.62}, "end": {"HSE06": -0.5, "HISS": -0.68, "LC-ωPBE": -0.6, "r²SCAN": -0.75, "r²SCAN+rVV10": -0.95, "RPBE": 0.15}}, "agreement_of_the_functionals": {"spread_of_the_barrier": "0.38 eV, or 165% of HSE06's barrier", "all_give_the_reaction_energy_one_sign": true}, "paths": {"HSE06": {"distance_along_it_angstrom": [0.0, 1.08, 2.08, 3.03, 4.72, 6.26, 7.98], "uncorrected_energy_eV": [0.0, 0.19, 0.23, -0.44, -0.31, -0.45, -0.6], "lengths_angstrom": {"Si126–O232": [2.96, 1.99, 1.65, 1.6, 1.6, 1.6, 1.6], "O232–H234": [0.96, 0.96, 1.36, 2.32, 2.27, 3.17, 4.33]}}, "r²SCAN": {"distance_along_it_angstrom": [0.0, 0.96, 2.2, 2.95, 6.13, 7.71, 8.7], "uncorrected_energy_eV": [0.0, 0.14, -0.37, -0.42, -0.51, -0.54, -0.62], "lengths_angstrom": {"Si126–O232": [2.95, 2.11, 1.6, 1.61, 1.61, 1.61, 1.6], "O232–H234": [0.96, 0.96, 1.91, 2.22, 3.37, 4.37, 4.36]}}}, "hydrogen's_vibrations_in_r²SCAN": {"moving_atoms_with_all_others_held": ["H234"], "harmonic_modes_per_cm": {"start": [316, 1107, 3732], "top": [437, 1118, 3680], "end": [234, 304, 520]}, "note": "The top's unstable mode needs atoms that are held here, so it isn't among these, and the top's zero-point term keeps a mode too many.", "zero_point_energy_to_add_eV": {"barrier": {"H": 0.005, "D": 0.004}, "reverse_barrier": {"H": 0.259, "D": 0.183}, "reaction_energy": {"H": -0.254, "D": -0.18}}}, "rates": {"about": "Estimates as (kT/h) exp(−barrier/kT), with any zero-point term above, and with no entropy or tunnelling. They are for atoms that already lie as at that end, so the supply of a reactant isn't in them. A barrier under 0.15 eV has none, nor has a path with no top between its ends, or an end that is held or that lies over a dip. The isotope ratio is from the harmonic partition functions of the modes above. An error of 0.1 eV is a factor of 18 at 125 °C, and of 6 at 400 °C.", "reverse at 125 °C": {"log10_per_second": {"r²SCAN": 0.0, "r²SCAN+rVV10": 0.1, "RPBE": 3.7}, "spread_in_decades": 3.7}, "reverse at 400 °C": {"log10_per_second": {"r²SCAN": 5.5, "r²SCAN+rVV10": 5.6, "RPBE": 7.7}, "spread_in_decades": 2.2}}, "electrons_in_HSE06": {"gap of Si₀.₇₅Ge₀.₂₅, eV": 0.9, "start": {"iao_charges": {"O232": -0.79, "H233": 0.39, "H234": 0.39, "Si126": 1.38}, "hirshfeld_spins": {"Si126": 0.59}, "localised orbitals over the valence edge of Si₀.₇₅Ge₀.₂₅": [{"eV": -3.1, "spin": "down", "filling": 1.0, "largest_shares": {"O232": 0.68}}, {"eV": -0.37, "spin": "up", "filling": 1.0, "largest_shares": {"Si126": 0.55, "O208": 0.1, "O172": 0.1}}]}, "top": {"iao_charges": {"O232": -0.75, "H233": 0.41, "H234": 0.07, "Si126": 1.85}, "hirshfeld_spins": {"H234": 0.37, "O232": 0.13}, "localised orbitals over the valence edge of Si₀.₇₅Ge₀.₂₅": [{"eV": 1.36, "spin": "up", "filling": 0.98, "largest_shares": {"H234": 0.44, "O232": 0.13}}]}, "end": {"iao_charges": {"O232": -0.86, "H233": 0.4, "H234": 0.01, "Si126": 1.84}, "hirshfeld_spins": {"H234": 0.76}, "localised orbitals over the valence edge of Si₀.₇₅Ge₀.₂₅": [{"eV": -2.89, "spin": "up", "filling": 1.0, "largest_shares": {"H234": 0.34}}, {"eV": -2.88, "spin": "up", "filling": 1.0, "largest_shares": {"H234": 0.31}}]}}, "ends_in_HSE06": {"start": [{"atom": "O232", "bonds_angstrom": {"H234": 0.958, "H233": 0.962}, "bond_angles_degrees": [104.8]}, {"atom": "H233", "bonds_angstrom": {"O232": 0.962}}, {"atom": "H234", "bonds_angstrom": {"O232": 0.958}}, {"atom": "Si126", "bonds_angstrom": {"O208": 1.621, "O204": 1.622, "O172": 1.631}, "bond_angles_degrees": [109.5, 110.5, 112.9]}], "end": [{"atom": "O232", "bonds_angstrom": {"H233": 0.966, "Si126": 1.602}, "bond_angles_degrees": [119.7]}, {"atom": "H233", "bonds_angstrom": {"O232": 0.966}}, {"atom": "H234", "bonds_angstrom": {}}, {"atom": "Si126", "bonds_angstrom": {"O208": 1.593, "O232": 1.602, "O172": 1.614, "O204": 1.628}, "bond_angles_degrees": [106.7, 107.1, 109.8, 109.9, 111.2, 111.9]}]}, "near_atoms_in_HSE06_angstrom": {"start": {"H234": [0.45, 0.18, -0.3], "O232": [1.33, -0.17, -0.19], "H233": [1.74, 0.4, 0.46], "O206": [-0.11, 2.11, -1.23], "Si126": [1.47, -2.83, 1.11], "O208": [-0.09, -2.48, 0.85], "O162": [-2.16, 1.51, 0.24], "Si158": [-1.56, 2.63, -0.73], "O218": [0.56, 1.68, 2.87], "O194": [1.62, -1.66, -2.5], "O164": [2.75, 1.62, 1.43], "O180": [1.15, 0.77, -3.22], "Si141": [0.65, 2.2, -2.67], "O204": [2.26, -2.98, -0.29], "O172": [2.12, -1.7, 2.09], "Si147": [-1.36, -3.46, 1.01], "Si132": [2.26, -0.4, -3.22], "Si139": [1.83, -3.08, -1.84], "Si145": [2.09, 2.18, 2.8], "O230": [-1.48, 4.06, 0.03], "O220": [1.94, 3.15, -2.46], "Si149": [4.07, 2.24, 0.7], "Si143": [3.53, -1.81, 2.84], "O185": [2.04, 3.77, 2.73], "O214": [3.65, 3.67, 0.07], "O199": [4.25, -3.22, 2.48], "O224": [2.4, 5.61, -1.24], "Si133": [3.37, 5.26, 0.01], "Si153": [2.0, 5.36, 2.75], "O168": [2.69, 5.81, 1.36]}, "top, those over 0.1 Å from the start": {"H234": [0.0, 0.0, 0.0], "O232": [1.28, -0.39, 0.24], "H233": [1.79, 0.34, 0.66], "Si126": [1.42, -1.95, 0.77], "O204": [2.23, -2.83, -0.31], "O172": [2.11, -1.93, 2.21], "Si143": [3.56, -1.96, 2.88], "O199": [4.31, -3.33, 2.49]}, "end, those over 0.1 Å from the start": {"H234": [0.96, 3.97, 0.34], "O232": [1.21, -0.35, 0.18], "H233": [1.71, 0.36, 0.59], "Si126": [1.37, -1.85, 0.73], "O204": [2.19, -2.79, -0.31], "O172": [2.09, -1.87, 2.17], "Si143": [3.53, -1.93, 2.85]}}, "other_routes_in_r²SCAN": ["Its top lies 0.07 eV under the given one's, and in it O164–H233 also breaks and Si126–O232 doesn't change as named.", "Its top lies 0.06 eV over the given one's."], "run_times": ["r²SCAN relaxation in our DFT code (231 atoms): 51 s on 16 vCPUs (AMD EPYC).", "r²SCAN single point with a search for lower states in our DFT code, 5 runs (230 to 233 atoms): 155 to 831 s each on 16 vCPUs (AMD EPYC, Intel Xeon).", "sketches of the reaction's routes from a model of springs: 2 s on 2 vCPUs (AMD EPYC).", "searches for saddles and their ends with a learned potential, and not DFT (233 atoms): 167 s on one shared H100.", "r²SCAN single point in our DFT code, 4 runs (233 atoms): 67 to 589 s each on 16 vCPUs (AMD EPYC, Intel Xeon).", "r²SCAN relaxation of a reaction's end in our DFT code, 7 runs (230 to 233 atoms): 158 to 538 s each on 16 vCPUs (AMD EPYC, AMD EPYC 9755, AMD EPYC 9R45, Intel Xeon).", "r²SCAN elastic band in our DFT code, 3 runs (233 atoms): 2,297 to 3,334 s each on 32 vCPUs (AMD EPYC).", "HSE06 relaxation in our DFT code (231 atoms): 279 s on 16 vCPUs (AMD EPYC).", "HSE06 single point with a search for lower states in our DFT code, 2 runs (230 to 231 atoms): 30 to 31 s each on one H200.", "HSE06 relaxation of a reaction's end in our DFT code, 2 runs (233 atoms): 929 to 1,314 s each on 16 vCPUs (Intel Xeon).", "HSE06 elastic band in our DFT code (233 atoms): 641 s on one H100.", "HSE06 single point with a search for lower states in our DFT code (233 atoms): 1,114 s on 32 vCPUs (Intel Xeon).", "HSE06 single point with a search for lower states in our DFT code, 2 runs (233 atoms): 38 to 105 s each on one H100.", "HSE06 relaxation of a reaction's end in our DFT code (230 atoms): 19 s on one H200.", "HISS single point with a search for lower states in our DFT code, 4 runs (230 to 233 atoms): 50 to 117 s each on one H100.", "HISS single point with a search for lower states in our DFT code (231 atoms): 48 s on one H200.", "RPBE single point with a search for lower states in our DFT code, 5 runs (230 to 233 atoms): 116 to 341 s each on 16 vCPUs (AMD EPYC, Intel Xeon).", "r²SCAN+rVV10 single point with a search for lower states in our DFT code, 5 runs (230 to 233 atoms): 125 to 645 s each on 16 vCPUs (AMD EPYC, Intel Xeon).", "LC-ωPBE single point with a search for lower states in our DFT code, 3 runs (233 atoms): 69 to 77 s each on one H100.", "LC-ωPBE single point with a search for lower states in our DFT code, 2 runs (230 to 231 atoms): 73 to 74 s each on one H200.", "r²SCAN displacements of hydrogen in our DFT code, 3 runs (233 atoms): 335 to 609 s each on 16 vCPUs (AMD EPYC, Intel Xeon)."]}